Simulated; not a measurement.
{"formula": "FeH2P2O7", "space_group": "C2/c", "property": "magnetic ordering temperature, exchange couplings and magnons", "method": {"name": "r²SCAN+U (U = 2.5 eV on Fe) fit to collinear orders' energies, with a classical Monte Carlo", "program": "The DFT code and UppASD 6.0.2", "known_error": "On oxides and fluorides with a U it was mostly too low, and came within a quarter of the measured ordering temperature for 7 of 9 in our first test but only 1 of 11 in a second, where it gave 0.1 to 2 times the measured one, and it was far too high for a ferromagnetic iodide."}, "notes": ["The couplings are from the energies of collinear orders, with the relaxed crystal held. 16 runs were made, in cells of up to 48 atoms. The k-meshes have 20 to 45 points.", "The magnons are from linear spin-wave theory without anisotropy.", "The Curie–Weiss temperature is much rougher than an ordering temperature, and can have the wrong sign where couplings compete.", "A coupling's neighbours are the number of such pairs that an atom of its first site has, on average.", "With the same couplings, quantum spins S would have mean-field and Curie–Weiss temperatures (S + 1)/S times as large as these classical ones.", "With a U the couplings and magnons may still be too strong. Classical spins order too low, which can hide that in the temperature.", "The remaining notes are on the crystal's structure and ground state.", "In our tests on oxides, the gap in r²SCAN with a U missed measured ones by 0.5 eV on average, and was about as often too wide as too narrow.", "r²SCAN+U can choose the wrong magnetic order, or give one to a crystal that really has none."], "values": {"neel_temperature_K": 4.8, "mean_field_temperature_K": 7.0, "curie_weiss_temperature_K": -7.8, "model_keeps_the_order": true, "magnon_bandwidth_meV": 0.95, "fastest_magnon_speed_km_per_s": 0.64, "slowest_magnon_speed_km_per_s": 0.16, "mean_spins_with_what_they_induce_μB": {"Fe": 4.0}, "chief_couplings": [{"pair": "Fe–Fe", "distance_Å": 4.66, "neighbours": 2, "spins": "parallel", "J_meV": 0.01}, {"pair": "Fe–Fe", "distance_Å": 5.26, "neighbours": 2, "spins": "opposed", "J_meV": -0.18}, {"pair": "Fe–Fe", "distance_Å": 5.26, "neighbours": 2, "spins": "opposed", "J_meV": -0.03}, {"pair": "Fe–Fe", "distance_Å": 6.55, "neighbours": 4, "spins": "opposed", "J_meV": -0.37}, {"pair": "Fe–Fe", "distance_Å": 7.08, "neighbours": 2, "spins": "parallel", "J_meV": -0.01}, {"pair": "Fe–Fe", "distance_Å": 7.69, "neighbours": 2, "spins": "parallel", "J_meV": -0.05}]}, "structure": {"cell": {"a": 7.083, "b": 7.772, "c": 9.314, "beta": 101.14}, "sites": [["Fe", "4a", 0, 0, 0], ["H", "8f", 0.1978, 0.2974, 0.1388], ["P", "8f", 0.1697, 0.3739, 0.6865], ["O", "4e", 0, 0.5341, 0.25], ["O", "8f", 0.0955, 0.216, 0.6046], ["O", "8f", 0.177, 0.1758, 0.1725], ["O", "8f", 0.2486, 0.0138, 0.8945]], "relaxed_in": "r²SCAN+U (U = 2.5 eV on Fe)", "starting_structure": "a guess, made by putting other elements into another crystal's structure, and relaxing or resizing it with learned potentials"}, "ground_state": {"method": "r²SCAN+U", "program": "dft", "energy_above_hull_meV_per_atom": 0, "magnetic_order": "antiferromagnetic"}, "notes_on_the_results": {"notes": ["They are fitted to E = −Σ J e·e over pairs of unit vectors, so a positive J favours parallel spins. There are 7 couplings, out to 9.3 Å, which take in those of longer bonds. Of the couplings, 1 is too small to tell from none, and taken as none. The fit has no separate term for 4 bonds within that reach, the shortest at 7.46 Å, so their couplings are either missing or taken in by others. The fit misses the energies by 0.00 meV per spin, where those energies span 1.9 meV per spin.", "All of one atom's couplings add up to: Fe +1.80 meV. In such a sum each counts as positive where it favours this order. In the model, parallel spins lie 1.9 meV per spin above this order, with the structure held.", "In the model this order is stable against every small turn, so no spiral, canting or other order lies lower."]}, "run_times": {"this_property": ["r²SCAN+U single point, 16 runs (spin-polarised): from 10 s (24 atoms, 45 k-points) to 45 s (48 atoms, 24 k-points) on 16 vCPUs (Intel Xeon), summing to 6.5 min.", "UppASD, classical Heisenberg Monte Carlo temperature scan with the model's ground state and spin waves (4 spins and 28 couplings per cell, supercells of some thousands of spins): 16 s on 16 vCPUs (Intel Xeon).", "Together these used 1.8 vCPU-hours."]}}